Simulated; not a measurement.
{"formula": "Tl2SiS3", "space_group": "P-1", "property": "refractive index and optical absorption", "method": {"name": "r²SCAN+rVV10 by independent particles, moved to HSE06's gap, without excitons, local fields, phonons or spin–orbit coupling", "program": "dft", "known_error": "In our tests on 54 crystals with direct gaps over 1.2 eV, it missed the refractive index measured below the gap by 3% on average, while Abbe numbers were about a quarter too high, and absorption near the edge was often only half the measured."}, "notes": ["If p, d or f levels of Tl form a band edge, spin–orbit coupling mixes them, which can brighten a weak or forbidden transition, though not one that parity forbids, and can shrink the spread between polarisations.", "The onsets share the error of HSE06's gap. In our tests on 150 semiconductors to which it gave 1 to 4 eV, HSE06 missed the measured gap by 0.3 eV on average, and was up to about 1 eV too narrow in ionic ones.", "Coordinates of k are in the reciprocal axes of the conventional cell.", "The remaining notes are on the crystal's structure and ground state.", "The gap in r²SCAN+rVV10 is typically 20 to 30% too narrow, by our tests.", "With spin–orbit coupling a gap in r²SCAN+rVV10 is usually too narrow, so it needn't be nearer the real one than the gap without."], "caution": "Some of these results are doubtful; see the notes after them.", "structure": {"cell": {"a": 6.549, "b": 6.681, "c": 8.328, "alpha": 68.2, "beta": 90.86, "gamma": 68.52}, "sites": [["Tl", "2i", 0.0592, 0.1115, 0.1713], ["Tl", "2i", 0.3112, 0.2574, 0.6098], ["Si", "2i", 0.4538, 0.4318, 0.1789], ["S", "2i", 0.1277, 0.5076, 0.2269], ["S", "2i", 0.2996, 0.7474, 0.5977], ["S", "2i", 0.479, 0.7511, 0.9962]], "relaxed_in": "r²SCAN+rVV10", "starting_structure": "a calculated one from the Materials Project"}, "values": {"refractive_index_at_long_wavelengths": 2.55, "electronic_permittivity": 6.5, "refractive_index_at_589_nm": 2.75, "refractive_index_at_589_nm_by_polarisation": {"at 19° from a": 2.67, "at 28° from b": 2.7, "at 26° from c": 2.88}, "birefringence_at_long_wavelengths": 0.156, "birefringence_at_589_nm": 0.206, "abbe_number": 9.1, "onset_of_direct_absorption_at_1_per_μm_eV": 2.88, "onset_above_band_gap_eV": 0.23, "onset_of_direct_absorption_at_10_per_μm_eV": 3.24, "direct_absorption_at_589_nm_per_μm": 0, "efficiency_of_an_ideal_solar_cell_0.5_μm_thick_by_direct_absorption_percent": 5.7}, "ground_state": {"method": "r²SCAN+rVV10", "program": "dft", "energy_above_hull_meV_per_atom": 0, "magnetic_order": "none"}, "notes_on_the_results": {"notes": ["Every transition is moved up by 0.38 eV, which makes the least direct gap 2.77 eV, as in HSE06. The band gap in HSE06 is 2.64 eV, and without phonons nothing is absorbed between the two.", "The transition across r²SCAN+rVV10's least direct gap, at a point near k = (0.35, 0.61, 0.05), is weak: its Kane energy 2|p|²/m is 0.43 eV, as a mean over polarisations. The first transition at that point whose mean Kane energy is 1 eV or more lies 1.17 eV higher.", "Some polarisation reaches 1 per μm at 2.80 eV, and at 2.99 eV all of them do, a spread of 0.19 eV. The first polarisation lies nearly perpendicular to the ac plane and the last at 22° from a, 84° apart.", "Up to 10 eV, the mean ε₂, smoothed, has a peak of 9.4 at 4.9 eV.", "Sunlight (AM1.5G) offers 4.6 mA/cm² above the band gap of 2.64 eV, of which a film 500 nm thick on a mirror, with no reflection at its front, absorbs 2.7 by direct transitions. With only the radiative loss of a perfect absorber with that gap, a film's efficiency would be 5.7%.", "Spin–orbit coupling, which is left out, narrows the least direct gap by 0.16 eV, and may move the onsets by as much. The Abbe number would be lower, with the edge so near to blue light.", "The remaining notes are on the crystal's structure and ground state.", "Learned potentials relaxed some other structures of this formula and put them higher, and DFT didn't calculate them, so one may still be lower."]}, "run_times": {"this_property": ["HSE06 single point with band energies (12 atoms, 36 k-points, bands at 8 k-points): 26 s on 16 vCPUs (AMD EPYC).", "r²SCAN+rVV10 single point with independent-particle optics, 2 runs (12 atoms, 60 k-points): 12 s (1 k-point for the optics, 22 empty bands) and 1.8 min (57 empty bands) on 16 vCPUs (AMD EPYC).", "Together these used 39 vCPU-minutes."]}}